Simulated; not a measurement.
{"subject": "a clean grain boundary", "material": "MgO (rock salt)", "boundary": "Σ11 (441)/(-2-25)[1-10] asymmetric tilt boundary", "method": "Plane-wave PAW DFT in our DFT code, at 0 K, without vibrations or spin–orbit coupling. The cell is a periodic bicrystal of 164 atoms, with two equivalent boundaries about 16 Å apart. r²SCAN relaxed its atoms (to 0.01 eV/Å, from a shaken start in place of the program's test for saddles) and its third vector, with the other two held at r²SCAN's bulk lattice. The boundary's energy is the bicrystal's excess over the perfect crystal, on the same k-points in the plane. The work of separation is the energy to part one boundary into two faces in 2 times its repeat, so it has no plastic work and no larger reconstruction. The faces are as the cut leaves them, and may keep part of the boundary. They may also be rough, or rebuild within that repeat as they relax. r²SCAN relaxed the faces on a coarser mesh, and their energy is on one as fine as the bicrystal's. Wherever its k-points in the plane aren't the bicrystal's, the work counts from a further single point of the bicrystal on them. The values in HSE06 and PBEsol are single points on r²SCAN's structures, scaled evenly to each method's own bulk volume. The bicrystal's mesh has 8 k-points (6 in HSE06), a Gaussian smearing of 0.01 eV is extrapolated to none, and the smooth cutoff's middle is 540 eV in r²SCAN, 510 eV in HSE06 and 510 eV in PBEsol. The search for lower electronic states was on for these energies.", "search": "Potentials only proposed the structures. 2,089 trials, many with annealing, varied the grains' slide and the boundary's number of atoms, in one coincidence cell alone, at the crystal's own composition. Most ran on the learned potential NEP89, and the learned potential PET-MAD ranked the best. The first two searches, which were independent, ended on the same energy. r²SCAN relaxed 3 candidates, and this is the lowest that ended soundly, or the simplest within 0.003 J/m² plus 0.7% of it. The cut is the weaker in r²SCAN of the two weakest that the potential found in 822 trials, in the boundary's own repeat and a larger one. It tried flat and wavy cuts, and others from annealing which side each atom goes to, on a fitted count of broken bonds.", "lab_check": "Too few measurements could be compared to pass or fail our energies of oxides' boundaries. The mean error of r²SCAN was 0.83 J/m² for 2 loosely measured polycrystals, MgO and Al₂O₃ (45% of their size). Two or three ordered boundaries stood for each.", "our_tests": "These are of samples from all our crystals. Of 62 boundaries searched again, about three times as long and from other seeds, 4 fell by 3 to 5% in energy and no other by over 1%. In 30, grains 1.7 times as thick changed the energy by 1.3% on average (at most 6.5%), and the excess volume by 0.03 Å (10% of its mean). Relaxing 13 again, with no symmetry and the program's own tolerances and test for saddles, left 12 within 0.5%, while one grain of the other transformed. On six, VASP's r²SCAN was within 3% of our DFT code's in the work of separation, and in the energy within 4%, or 0.003 J/m² for a twin of 0.02.", "doubts": ["Its work of separation is an upper bound, as a larger repeat or a further search may find a weaker cut."], "geometry": {"disorientation_deg": 50.5, "lower_grain's_directions": {"x": "[1-10]", "y": "[11-8]"}, "r²SCAN_lattice_constants_A": [4.204, 4.204, 4.204], "in_series": ["the misorientation of the (113) twin, on other planes through [1-10], at 54.7° (the plane's inclination to (113))"]}, "boundary_energy_J_m2": {"r²SCAN": 2.675, "HSE06": 2.591, "PBEsol": 2.515}, "work_of_separation_J_m2": {"r²SCAN": 2.15, "HSE06": 1.96, "PBEsol": 2.01}, "agreement": "The methods agree on the sign of the boundary's energy, and span 6% of r²SCAN's value. The methods agree on the sign of the work of separation, and span 9% of r²SCAN's value.", "r²SCAN_plain_faces": {"about": "r²SCAN relaxed the perfect crystal's slab, 14 Å thick or more and in its smallest repeat, at the flat cut on this plane that the potential found weakest. Where the grains' planes differ, it's the mean of their two slabs. Those faces may be polar, and then lie far above the reconstructed ones that a real crystal would have. The work to those faces is the work of that cleaving less the boundary's energy.", "work_of_cleaving_the_perfect_crystal_J_m2": 6.49, "work_of_separation_to_those_faces_J_m2": 3.82}, "r²SCAN_form": {"about": "A bond joins unlike atoms within 2.63 Å, so any between like atoms go uncounted. An atom is disturbed if its nearest shells, of twelve or more atoms, lie, as a root mean square, over a tenth of the shortest bond from their places in either grain. A hole's radius is the distance from its middle to the nearest nucleus. Counts are for one boundary.", "excess_volume_A3_per_A2": 0.95, "repeat_in_coincidence_cells": 1, "repeat's_area_A2": 50.8, "the_boundary's_plane_is": "no mirror or glide plane", "disturbed_atoms_per_nm2": 59.1, "net_bonds_missing_per_nm2": 21.7, "bonds_cut_in_separation_per_nm2": 26.6, "shortest_distances_A": {"bicrystal": {"Mg–Mg": 2.47, "Mg–O": 1.88, "O–O": 2.68}, "bulk": {"Mg–Mg": 2.97, "Mg–O": 2.1, "O–O": 2.97}}, "roomiest_hole's_radius_A": {"bicrystal": 2.63, "bulk": 1.82}}, "r²SCAN_sites": {"about": "The 12 most disturbed of the boundary's unlike sites, and then the bulk's.", "columns": ["element", "height_over_the_boundary_A", "in_each_repeat", "bonds", "shortest_bond_A", "mean_bond_A", "voronoi_volume_A3", "bader_charge_e"], "rows": [["O", -0.01, 1, 4, 2.0, 2.06, 15.1, -1.73], ["O", 1.39, 1, 5, 2.05, 2.07, 11.6, -1.72], ["Mg", 1.01, 1, 5, 2.06, 2.11, 12.0, 1.75], ["Mg", 1.46, 1, 5, 2.01, 2.07, 11.2, 1.73], ["O", 1.15, 1, 5, 1.98, 2.03, 9.8, -1.72], ["O", -0.75, 1, 5, 1.88, 2.09, 10.9, -1.71], ["O", -0.08, 1, 5, 2.02, 2.11, 11.0, -1.74], ["Mg", -2.6, 1, 4, 1.92, 2.0, 14.0, 1.72], ["O", -2.19, 1, 4, 1.92, 1.98, 14.0, -1.71], ["Mg", -1.24, 1, 4, 1.88, 1.96, 12.7, 1.71], ["Mg", -0.04, 1, 5, 1.98, 2.1, 10.7, 1.74], ["O", 1.78, 1, 5, 2.06, 2.07, 13.6, -1.73], ["Mg", "bulk", null, 6, 2.1, 2.1, 9.3, 1.74], ["O", "bulk", null, 6, 2.1, 2.1, 9.3, -1.74]]}, "band_edges_eV": {"about": "The bicrystal's levels are of its sampled k-points alone, which can miss their extremes by tenths of an eV, and a level within about 0.05 eV of an edge can't be told from it. The grains' edges are the perfect crystal's, aligned by the potentials at the atoms in their middles, and where the grains differ, the edge nearer to midgap is taken, and their offset alone narrows the cell's gap. A level beyond its edge, or a gap wider than the crystal's, comes from that sampling or the thin grains, and means only that no level was found in the gap there.", "r²SCAN": {"gap": 2.81, "the_perfect_crystal's_gap": 5.69, "highest_filled_level_over_the_valence_edge": 0.41, "lowest_empty_level_over_the_conduction_edge": -1.47, "upper_grain's_edges_over_the_lower's": 1.01}, "HSE06": {"gap": 3.74, "the_perfect_crystal's_gap": 6.55, "highest_filled_level_over_the_valence_edge": 0.35, "lowest_empty_level_over_the_conduction_edge": -1.42, "upper_grain's_edges_over_the_lower's": 1.03}, "PBEsol": {"gap": 2.25, "the_perfect_crystal's_gap": 4.62, "highest_filled_level_over_the_valence_edge": 0.36, "lowest_empty_level_over_the_conduction_edge": -1.09, "upper_grain's_edges_over_the_lower's": 0.93}}, "r²SCAN_other_forms": [{"repeat_in_coincidence_cells": 1, "boundary_energy_J_m2": 2.686, "excess_volume_A3_per_A2": 0.92}, {"repeat_in_coincidence_cells": 1, "boundary_energy_J_m2": 2.699, "excess_volume_A3_per_A2": 0.69}], "r²SCAN_structure": {"about": "The relaxed bicrystal, in Cartesian Å. One boundary lies at z = 15.95, and the other at about 0.", "cell": [[2.973, 0.0, 0.0], [0.0, 17.076, 0.0], [0.0, -0.7, 31.895]], "atoms": ["Mg 0.00 11.37 0.06", "O 1.49 3.51 0.08", "Mg 1.49 0.46 0.12", "O 0.00 9.35 0.16", "O 1.49 15.60 0.82", "Mg 1.49 13.78 1.32", "Mg 0.00 3.08 1.35", "O 1.49 11.79 1.43", "Mg 1.49 9.32 1.67", "O 0.00 1.06 1.69", "Mg 0.00 16.03 2.09", "O 1.49 7.42 2.26", "O 0.00 13.93 2.63", "Mg 1.49 5.55 2.67", "O 1.49 3.48 2.84", "Mg 0.00 11.85 2.93", "Mg 1.49 1.28 3.17", "O 0.00 9.82 3.19", "Mg 0.00 7.77 3.57", "O 1.49 16.32 3.62", "O 0.00 5.67 4.01", "Mg 1.49 14.24 4.06", "Mg 0.00 3.62 4.35", "O 1.49 12.13 4.38", "O 0.00 1.58 4.66", "Mg 1.49 10.06 4.68", "Mg 0.00 16.58 5.06", "O 1.49 8.01 5.10", "O 0.00 14.49 5.48", "Mg 1.49 5.97 5.49", "O 1.49 3.88 5.81", "Mg 0.00 12.40 5.83", "Mg 1.49 1.81 6.15", "O 0.00 10.34 6.17", "O 1.49 16.83 6.54", "Mg 0.00 8.28 6.54", "O 0.00 6.21 6.92", "Mg 1.49 14.75 6.93", "Mg 0.00 4.14 7.28", "O 1.49 12.68 7.29", "O 0.00 2.07 7.63", "Mg 1.49 10.60 7.63", "O 1.49 8.54 8.01", "Mg 0.00 0.00 8.01", "Mg 1.49 6.48 8.39", "O 0.00 15.01 8.40", "O 1.49 4.40 8.73", "Mg 0.00 12.94 8.74", "Mg 1.49 2.32 9.09", "O 0.00 10.87 9.10", "Mg 0.00 8.79 9.48", "O 1.49 0.25 9.48", "O 0.00 6.74 9.85", "Mg 1.49 15.26 9.87", "Mg 0.00 4.68 10.19", "O 1.49 13.19 10.21", "Mg 1.49 11.11 10.53", "O 0.00 2.58 10.54", "O 1.49 9.06 10.92", "Mg 0.00 0.50 10.96", "Mg 1.49 7.02 11.34", "O 0.00 15.50 11.37", "O 1.49 4.94 11.64", "Mg 0.00 13.45 11.67", "Mg 1.49 2.84 11.96", "O 0.00 11.41 12.01", "O 1.49 0.76 12.40", "Mg 0.00 9.31 12.46", "O 0.00 7.26 12.84", "Mg 1.49 15.79 12.85", "Mg 0.00 5.22 13.09", "O 1.49 13.59 13.18", "Mg 1.49 11.53 13.35", "O 0.00 3.15 13.39", "O 1.49 9.66 13.76", "Mg 0.00 1.05 13.93", "O 0.00 16.01 14.34", "Mg 1.49 7.76 14.35", "O 1.49 5.29 14.60", "Mg 0.00 14.00 14.67", "Mg 1.49 3.29 14.70", "O 1.49 1.48 15.20", "O 0.00 7.73 15.86", "Mg 1.49 16.62 15.90", "O 1.49 13.56 15.94", "Mg 0.00 5.71 15.96", "Mg 1.49 8.81 16.96", "O 0.00 0.08 17.10", "O 1.49 5.42 17.34", "Mg 0.00 13.85 17.41", "Mg 1.49 1.45 17.68", "O 0.00 10.01 17.72", "O 1.49 14.92 18.25", "Mg 0.00 6.46 18.32", "O 0.00 2.73 18.39", "Mg 1.49 11.23 18.48", "O 1.49 7.75 18.83", "Mg 0.00 16.23 18.85", "Mg 1.49 4.02 18.98", "O 0.00 12.55 19.06", "Mg 0.00 9.00 19.59", "O 1.49 0.44 19.60", "O 0.00 5.36 19.94", "Mg 1.49 13.91 19.95", "Mg 0.00 1.73 20.26", "O 1.49 10.27 20.31", "O 0.00 15.16 20.72", "Mg 1.49 6.62 20.73", "O 1.49 3.03 21.00", "Mg 0.00 11.56 21.04", "O 0.00 7.94 21.40", "Mg 1.49 16.48 21.40", "Mg 0.00 4.28 21.71", "O 1.49 12.83 21.74", "O 0.00 0.69 22.14", "Mg 1.49 9.23 22.14", "O 1.49 5.61 22.50", "Mg 0.00 14.16 22.51", "Mg 1.49 1.97 22.84", "O 0.00 10.52 22.86", "Mg 0.00 6.88 23.24", "O 1.49 15.43 23.24", "O 0.00 3.28 23.59", "Mg 1.49 11.82 23.61", "O 1.49 8.19 23.96", "Mg 0.00 -0.35 23.96", "Mg 1.49 4.55 24.31", "O 0.00 13.10 24.33", "O 1.49 0.95 24.68", "Mg 0.00 9.49 24.68", "O 0.00 5.86 25.06", "Mg 1.49 14.41 25.08", "Mg 0.00 2.22 25.40", "O 1.49 10.77 25.42", "Mg 1.49 7.15 25.77", "O 0.00 15.69 25.78", "O 1.49 3.55 26.18", "Mg 0.00 12.10 26.21", "O 0.00 8.44 26.52", "Mg 1.49 -0.10 26.52", "Mg 0.00 4.81 26.88", "O 1.49 13.35 26.92", "Mg 1.49 9.76 27.19", "O 0.00 1.22 27.20", "O 1.49 6.10 27.61", "Mg 0.00 14.65 27.66", "Mg 1.49 2.47 27.96", "O 0.00 11.01 27.98", "O 1.49 15.93 28.32", "Mg 0.00 7.37 28.33", "O 0.00 3.83 28.86", "Mg 1.49 12.35 28.93", "Mg 0.00 0.15 29.07", "O 1.49 8.62 29.08", "Mg 1.49 5.15 29.44", "O 0.00 13.65 29.53", "Mg 0.00 9.92 29.60", "O 1.49 1.46 29.67", "O 0.00 6.37 30.19", "Mg 1.49 14.93 30.23", "Mg 0.00 2.52 30.51", "O 1.49 10.95 30.58", "O 0.00 16.29 30.82", "Mg 1.49 7.57 30.96"]}, "run_times": ["search for the boundary's low forms, on the learned potential NEP89 (in LAMMPS) and the learned potential PET-MAD, 2 runs: 1,605 to 1,629 s each on 16 vCPUs (AMD EPYC).", "r²SCAN relaxation of the bulk, in our DFT code (2 atoms): 5 s on 16 vCPUs (AMD EPYC).", "r²SCAN relaxation of one form of the boundary, with single points of it and of the perfect crystal, in our DFT code, 3 runs (160 to 164 atoms): 200 to 1,140 s each on 16 vCPUs (Intel Xeon).", "r²SCAN single points of the bicrystal and the perfect crystal, in our DFT code (164 atoms): 611 s on 16 vCPUs (Intel Xeon).", "search for the weakest cut, on the learned potential PET-MAD, 2 runs (164 to 328 atoms): 170 to 345 s each on 16 vCPUs (AMD EPYC, Intel Xeon).", "r²SCAN relaxation and single point of the cleaved cell, in our DFT code, 2 runs (164 atoms): 780 to 4,062 s each on 32 vCPUs (AMD EPYC, Intel Xeon).", "r²SCAN relaxation and single point of the cleaved cell, in our DFT code, 6 runs (78 to 328 atoms): 28 to 73 s each on one H100.", "search for the weakest cut, by annealing on broken bonds and then on the learned potential PET-MAD, 2 runs (164 to 328 atoms): 502 to 1,019 s each on 16 vCPUs (AMD EPYC, Intel Xeon).", "HSE06 relaxation of the bulk, in our DFT code (2 atoms): 25 s on 16 vCPUs (AMD EPYC).", "HSE06 single points of the bicrystal and the perfect crystal, in our DFT code (164 atoms): 81 s on one H100.", "HSE06 single point of the cleaved cell, in our DFT code (328 atoms): 124 s on one H100.", "HSE06 single point of the bicrystal, on the k-points of its wider cleaved cell, in our DFT code (164 atoms): 48 s on one H100.", "PBEsol relaxation of the bulk, in our DFT code (2 atoms): 5 s on 16 vCPUs (AMD EPYC).", "PBEsol single points of the bicrystal and the perfect crystal, in our DFT code (164 atoms): 17 s on one H100.", "PBEsol single point of the cleaved cell, in our DFT code (328 atoms): 16 s on one H100.", "r²SCAN single points of the bicrystal and the perfect crystal, in our DFT code, 2 runs (160 to 164 atoms): 19 to 28 s each on one H100.", "search for the perfect crystal's weakest flat cut, on the learned potential PET-MAD (78 atoms): 52 s on 8 vCPUs (Intel Xeon)."]}